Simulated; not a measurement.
{"step": "SiH2I2* → SiH2I* + I*", "covered_by": "Cl*, 10 in the cell, or 8.0 a nm²", "face": "tetragonal WSi₂(112)", "about": "Part of a network of reactions for the thermal atomic layer deposition of WSi2 on itself. The slab was cut from the crystal at rev-vdW-DF2's lattice (a = 3.226, c = 7.858 Å), and is 8.4 Å thick, with its lowest 57% of atoms held and Si outermost. In rev-vdW-DF2 it had the lowest surface energy of 19 endings of 9 low-index faces that aren't polar, each in its smallest cell, at chemical potentials midway between those of the film's equilibria with its two neighbouring solids. In rev-vdW-DF2's tests of this slab with Cl, CO and an adatom, a finer k-mesh than the energies' moved an energy of adsorption by up to 0.005 eV (0.3%), a wider cell (where the site was the same) by 0.04 eV (2.4%), and more held layers by 0.09 eV (5.5%), where the percentages are of those energies' mean size. Its outer atoms shift off their symmetric places, in patterns that lie within 0.02 eV a cell of one another. The film is taken to be this form of the crystal, though it may grow in another, or be amorphous.", "method": "Plane-wave PAW DFT in our DFT code. rev-vdW-DF2 made the structures and vibrations, from starts that learned potentials proposed, and r²SCAN+rVV10, optB88-vdW and RPBE are single points on those structures. optB88-vdW is close kin to rev-vdW-DF2, so their agreement shows little. RPBE has no dispersion, so it binds large fragments too weakly, to the slab and to each other. A star marks what is adsorbed. Energies are electronic, with no zero-point energy unless they say so. PET-MAD ran with D3 dispersion. The slab is W24Si60, with its lowest 48 atoms held, in a cell of 1.24 nm² by 27.5 Å, with a dipole correction. Its k-mesh is 2×2 shifted for structures and 3×3 for energies, which are extrapolated from a Gaussian smearing of 0.2 eV. Each energy had a search for lower electronic states. rev-vdW-DF2's also tested for a magnet, and the other methods have spin only where it found one. In a bond or a structure the slab's atoms are marked (s) and the layer's (l), and z is from the slab's highest atom under the layer alone. Atoms count as bonded within 1.22 times the sum of their covalent radii plus 0.1 Å, and hollows of different stacking aren't told apart. Wavenumbers are with the slab held still, so by the reduced mass the stretch of a bond to one of its atoms is too low, by up to about half where that atom is much the lighter. The layer is held still too, so the stretch of a heavy atom's bond to one of its light atoms can be several times too low. The layer's copies are spectators, and whatever the equation names is added to them. Every structure has that same count, which stay whole on the slab but are arranged anew, and its energy is taken against the layer alone, as its own search arranged it, which needn't be the lowest way. What is added can squeeze the spectators into the rest of a small cell, which can cost more than on a wide face at this coverage. Only a metal atom that is added, bare or in a complex, may bond to spectators, and not if one of its ligands is their like. Any other bond to one counts as another species, and so as another step. Whether such a layer would form, or last at a process's temperature, isn't tested here. Each reactant and product is at its lowest found, in a cell of its own with the whole layer. But SiH2I2* was sought by landing the free molecule, so a lower form may lie behind a barrier. A path may pass through such a form, and the values still count from the given one.", "the_layer_alone_in_rev-vdW-DF2": {"copies_by_their_bonds": {"Cl to 1 Si": 9, "Cl to 1 Si and 1 W": 1}, "it_rebuilds_the_face": "It moves atoms of the slab by up to about 1.8 Å."}, "search": "The learned potential PET-MAD began 36 scans and 80 guesses with the bonds half made, tried tops in 144 further arrangements of the spectators, and refined the lowest. DFT tried 1 of its lowest paths, and a lower one may exist. Moves between sites, of the spectators too, are taken to be faster than the step.", "known_errors": ["Against 15 barriers of small molecules on Ru, Rh, Ir and NiAl, derived from measurements (three are those of functionals that match molecular beams, one of them RPBE), the mean absolute error was 0.41 eV (46% of the mean size) in rev-vdW-DF2, 0.50 (55%) in r²SCAN+rVV10, 0.35 (39%) in optB88-vdW and 0.16 (18%) in RPBE. On average rev-vdW-DF2 put the 7 from the gas 0.56 eV (77%) too low, the 5 splittings on the surface 0.29 eV (31%) too low and the 3 recombinations 0.28 eV (22%) too high. In rev-vdW-DF2, 29 differences between them of over 0.2 eV (0.87 on average) were 58% off, and 86% had the right sign. So rev-vdW-DF2 missed our pass mark (0.2 eV and 25%, with differences under 50% off and 85% right in sign). RPBE met it. Trends between faces are barely tested. No measured case had a halogen, a precursor or a large ligand, or was on Mo or a silicide.", "That check is of clean faces. Among spectators only two values were checked, water's binding among O on Ru and CO's barrier to burning among O on Rh (with 0.44 of a layer, against the measured 0.5), and the mean absolute error was 0.18 eV (20% of the mean size) in rev-vdW-DF2, 0.33 (37%) in r²SCAN+rVV10, 0.18 (21%) in optB88-vdW and 0.27 (30%) in RPBE. These are too few for a pass.", "A lower arrangement may exist. A fragment that is no step's reactant has seldom had such a start.", "Of 161 random states and tops on covered faces, a search twice as long from another seed found one lower by over 0.1 eV for 29 (18%), by 1.12 eV at most, and only a higher one for 25. It found one for 1 of the 2 that had none.", "In 14 random cases with no spin in the narrower cells, VASP's r²SCAN+rVV10 gave the saddles' heights over their two ends within 0.008 eV of this program's on average (1.0% of their mean size), and 0.04 eV at worst."], "outcome": "On the lowest proposed path DFT found no saddle, and its products relaxed straight back to the reactants. The path may rise further, so the barrier is a lower bound for it. The top is no stationary point: DFT relaxed it with its reacting coordinates held where PET-MAD's path was highest, and with springs on any other bond within the adsorbate that was about to part.", "top_above_the_reactants_eV": {"covered": {"optB88-vdW": 2.63, "RPBE": 3.81}, "clean": {"rev-vdW-DF2": 0.16, "r²SCAN+rVV10": 0.23, "optB88-vdW": 0.21, "RPBE": 0.33}}, "top_above_the_free_molecule_eV": {"covered": {"r²SCAN+rVV10": 2.36, "optB88-vdW": 2.05, "RPBE": 4.04, "signs": "agree"}, "clean": {"rev-vdW-DF2": -0.47, "r²SCAN+rVV10": -0.43, "optB88-vdW": -0.49, "RPBE": 0.51}}, "top_above_the_products_eV": {"covered": {"r²SCAN+rVV10": 3.23, "optB88-vdW": 2.71, "RPBE": 2.54}, "clean": {"rev-vdW-DF2": 1.56, "r²SCAN+rVV10": 1.76, "optB88-vdW": 1.62, "RPBE": 1.77}}, "reaction_energy_eV": {"covered": {"r²SCAN+rVV10": -0.43, "optB88-vdW": -0.07, "RPBE": 1.27, "signs": "differ, but only by RPBE's"}, "clean": {"rev-vdW-DF2": -1.4, "r²SCAN+rVV10": -1.54, "optB88-vdW": -1.41, "RPBE": -1.44}}, "rates": {"about": "By transition-state theory, at kT/h over the highest in free energy of the top and the two sides, with no tunnelling, diffusion or count of equivalent paths. Where two fragments meet, a constant is per site, and is to be multiplied by both coverages. The adsorbate's atoms vibrate harmonically on a rigid slab, with imaginary modes and those under 50 cm⁻¹ raised to that, which understates the entropy of what is loosely bound. They leave out the layer's own vibrations and the entropy of its arrangements.", "°C": [200, 300, 400], "forward": {"rev-vdW-DF2_zero_point_change_to_the_top_eV": -0.02, "rev-vdW-DF2_prefactor_over_the_top_at_300_°C_per_s": "1.6e+12", "log10_rate_constant_per_s": {"rev-vdW-DF2": [-14.3, -9.7, -6.4], "r²SCAN+rVV10": [-17.4, -12.2, -8.6], "optB88-vdW": [-15.6, -10.7, -7.3], "RPBE": [-28.1, -21.1, -16.1], "range": [13.8, 11.4, 9.7], "range_without_RPBE": [3.1, 2.5, 2.2]}}, "backward": {"rev-vdW-DF2_zero_point_change_to_the_top_eV": -0.01, "rev-vdW-DF2_prefactor_over_the_top_at_300_°C_per_s": "5.4e+12", "log10_rate_constant_per_s": {"rev-vdW-DF2": [-17.0, -11.8, -8.1], "r²SCAN+rVV10": [-21.5, -15.5, -11.3], "optB88-vdW": [-16.0, -11.0, -7.4], "RPBE": [-14.2, -9.5, -6.1], "range": [7.3, 6.0, 5.2], "range_without_RPBE": [5.5, 4.5, 3.9]}}, "from_the_gas": {"about": "Of an ideal gas that is trapped at every collision, and then either leaves or takes this step, on 15 sites a nm². It assumes a free way to where the path begins, which may be a ready hole in the layer, so the real chance may be orders of magnitude lower.", "collisions_per_site_and_s_at_10_Pa": [4800.0, 4400.0, 4000.0], "log10_chance_per_collision_if_the_way_in_is_free": {"rev-vdW-DF2": [-27.3, -23.2, -20.3], "r²SCAN+rVV10": [-30.3, -25.7, -22.5], "optB88-vdW": [-26.9, -23.0, -20.1], "RPBE": [-48.2, -40.5, -35.0], "range": [21.3, 17.5, 14.9], "range_without_RPBE": [3.4, 2.7, 2.4]}}}, "in_rev-vdW-DF2": {"apart": {"SiH2I2*": "it lies clear of the slab", "I*": "I to 1 Si and 1 W", "SiH2I*": "Si to 1 Si"}, "along_the_path": {"before": {"eV_against_the_top_on_the_structures_mesh": -0.3, "parting_Si2–I5_Å": 3.4, "bonded": "Si to 1 Si; I to 1 Si"}, "top": {"eV_against_the_top_on_the_structures_mesh": 0.0, "parting_Si2–I5_Å": 2.76, "bonded": "Si to 1 Si; I to 1 Si"}}, "at_the_top": {"bonds_to_the_slab_Å": {"Si2–Si(s)": [2.73], "I5–Si(s)": [2.9]}, "own_bonds_Å": {"I1–Si2": 2.47, "Si2–H3": 1.49, "Si2–H4": 1.5, "Si2–I5": 2.76}, "bader_charge_e": 0.03, "bader_charges_e": {"I1": -0.47, "Si2": 1.93, "H3": -0.61, "H4": -0.58, "I5": -0.23}, "work_function_eV": {"the_layer_alone": 5.82, "with_it": 5.65}, "wavenumbers_cm-1": "126i 30 45 51 68 78 86 197 322 476 628 717 913 2086 2166", "to_the_nearest_spectators_Å": ["H4–Cl(l) 2.71", "H4–Cl(l) 2.77", "Si2–Cl(l) 3.01"]}}, "notes": ["In RPBE the reactant lies above the free molecule at this structure, so barriers and rates from that state mean little there."], "doubts": ["Some of these results are doubtful; see the notes after them."], "notes_on_the_results": {"doubts": ["SiH2I2*, with the layer, moves an atom of the slab by about 1.8 Å, so it doesn't simply lie on the face as that was cut.", "I*, with the layer, moves an atom of the slab by about 1.72 Å, so it doesn't simply lie on the face as that was cut.", "SiH2I*, with the layer, moves an atom of the slab by about 1.74 Å, so it doesn't simply lie on the face as that was cut.", "In rev-vdW-DF2 1 of 5 starts of SiH2I* on the clean face didn't stay as they were. The lowest of those became SiH2* + I*, 0.48 eV below the given state, which may be short-lived.", "The top, with the layer, moves an atom of the slab by about 1.75 Å, so it doesn't simply lie on the face as that was cut."]}, "run_times": ["a search for a fragment's layers with the learned potential PET-MAD (102 atoms): 2,910 s on 16 vCPUs (AMD EPYC).", "anneals by molecular dynamics, and relaxations with a learned potential, and not DFT (94 atoms): 142 s on one shared H100.", "relaxations with a learned potential, and not DFT (94 atoms): 2 s on one shared H100.", "rev-vdW-DF2 relaxation of a slab in our DFT code, 5 runs (94 atoms): 66 to 220 s each on 16 vCPUs (AMD EPYC, Intel Xeon).", "rev-vdW-DF2 single point on a slab in our DFT code, with a search for lower electronic states, 4 runs (94 to 99 atoms): 36 to 883 s each on 16 vCPUs (AMD EPYC, Intel Xeon).", "a search for a fragment's poses with the learned potential PET-MAD (89 atoms): 413 s on 16 vCPUs (AMD EPYC).", "a search for a step's saddles with the learned potential PET-MAD, 2 runs (89 to 99 atoms): 1,742 to 3,556 s each on 16 vCPUs (AMD EPYC, Intel Xeon).", "a search for a fragment's poses among spectators with the learned potential PET-MAD (99 atoms): 509 s on 16 vCPUs (Intel Xeon).", "rev-vdW-DF2 search for a saddle and its ends in our DFT code, with the learned potential PET-MAD choosing the steps (99 atoms): 1,175 s on 16 vCPUs (AMD EPYC).", "r²SCAN+rVV10 single point on a slab in our DFT code, with a search for lower electronic states, 2 runs (94 to 99 atoms): 123 to 156 s each on 16 vCPUs (AMD EPYC).", "optB88-vdW single point on a slab in our DFT code, with a search for lower electronic states, 2 runs (94 to 99 atoms): 36 to 180 s each on 16 vCPUs (AMD EPYC, Intel Xeon).", "RPBE single point on a slab in our DFT code, with a search for lower electronic states, 2 runs (94 to 99 atoms): 33 to 120 s each on 16 vCPUs (AMD EPYC, Intel Xeon).", "rev-vdW-DF2 force constants of an adsorbate by finite differences in our DFT code (99 atoms): 706 s on 16 vCPUs (Intel Xeon)."]}